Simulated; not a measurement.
{"formula": "Cr2NiIr", "space_group": "Pmm2", "property": "magnetocrystalline anisotropy and orbital moments", "method": {"name": "r²SCAN with spin–orbit coupling, in the projected form, by second variation, summed by tetrahedra", "program": "dft", "known_error": "On 20 ferromagnetic metals in our tests, given their measured structures and orders, it had the measured easy direction for 16 and the anisotropy constant within a factor of two for 10, but another order can reverse its sign. r²SCAN has no unique form for spins that can tilt. On 60 random magnets with small cells, in the DFT code but with smearing, older PAW data and coarser k-meshes, the spin–orbit part in its multicollinear form, which we trust less, differed from the projected form's by a median of 21%, and had the other sign for 6. In the projected form, second variation came within 10% of self-consistent runs for 56 of the 58 of those that had both."}, "notes": ["With so heavy an element, second variation can be a third off a self-consistent result.", "The anisotropy is for 0 K, and includes the dipolar energy. We haven't tested the orbital moments against measurements.", "The remaining notes are on the crystal's structure and ground state.", "r²SCAN puts the magnetic metals Cr, Fe and Co too low in energy beside many of their compounds, so one that has been made can seem unstable, most of all where that element is among its competing phases.", "r²SCAN can give a metal moments that are too large, or that the real one lacks, and can choose the wrong order.", "r²SCAN's large moments on Cr made several metals' volumes over 5% too large in our tests."], "values": {"anisotropy_constant_MJ_per_m3": 8.25, "anisotropy_energy_meV_per_magnetic_atom": 1.3, "easy_axis": "a", "hard_axis": "c", "direction_is_clear_of_the_k_point_error": true, "orbital_moments_μB": {"spins along a": {"Cr1": 0.031, "Cr2": 0.012}, "spins along b": {"Cr1": 0.011, "Cr2": 0.031}}}, "structure": {"cell": {"a": 2.679, "b": 4.193, "c": 4.575}, "sites": [["Cr", "1a", 0, 0, 0], ["Cr", "1b", 0, 0.5, 0.3444], ["Ni", "1c", 0.5, 0, 0.4953], ["Ir", "1d", 0.5, 0.5, 0.8326]], "relaxed_in": "r²SCAN", "starting_structure": "a calculated one from the Alexandria database"}, "ground_state": {"method": "r²SCAN", "program": "dft", "energy_above_hull_meV_per_atom": 39, "magnetic_order": "antiferromagnetic"}, "notes_on_the_results": {"notes": ["In the calculated order, spins are opposed in all of the Cr1–Cr2 pairs at 2.62 Å and in all of the Cr1–Cr1 pairs at 2.68 Å. An element's sites are numbered as they come in the structure. The real crystal's pattern can be another.", "Spin–orbit coupling is added to the collinear state by second variation. In r²SCAN the spin moments within atomic spheres are Cr1 ±2.59, Cr2 ±2.69 μB.", "The easiest direction is a. Spins along b cost 1.32 meV per magnetic atom more, and along c, the hardest, 1.80. The barrier between the first two is K = 8.25 MJ/m³, to within about 0.25 from the k-points and how they are summed.", "In meV per magnetic atom, the energy along b less that along a is made of +1.43 from spin–orbit coupling in second variation with smearing, −0.08 from removing the smearing and −0.02 from the dipolar fields between the atoms (without a sample's shape). Half the change in each element's spin–orbit energy is Cr +0.13, Ni +0.06, Ir +1.22. That splits what two elements cause together equally between them, and would add up to the first part if second order were exact.", "Orbital moments are means over a site's atoms, projected on orthogonalised (Löwdin) atomic orbitals, in second variation, and positive where parallel to the atom's spin.", "The dipolar part is summed over the spin density of the run without spin–orbit coupling. It leaves out each atom's field on itself, taking an atom to be all the points that lie nearest to it.", "In its projected form, r²SCAN sees the spin density only along the direction that is being tested, so a tilt of the spins away from that direction has no exchange field.", "The finest k-mesh has 3,528 points. The directions' energies are summed on it by tetrahedra, which have no smearing but converge more slowly with the k-mesh. The density, the spin and orbital moments and the elements' shares have a Gaussian smearing of 0.1 eV. The PAW data and the cutoff, of 627 eV, are the defaults of the DFT code."]}, "run_times": {"this_property": ["r²SCAN single point (8 atoms, 441 k-points, spin-polarised): 36 s on 4 vCPUs (Intel Xeon).", "NumPy and SciPy, dipolar sum over the spin density: 2 s on 4 vCPUs (Intel Xeon).", "r²SCAN single point with force-theorem magnetic anisotropy, continued from the converged state (8 atoms, 441 k-points, 3,528-point k-mesh for the non-self-consistent bands, spin-polarised): 8.7 min on 4 vCPUs (Intel Xeon).", "Together these used 37 vCPU-minutes."]}}